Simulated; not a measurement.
{"formula": "ZrRhSi", "space_group": "Pnma", "property": "electron–phonon coupling and superconductivity", "method": {"name": "Harmonic phonons and their coupling to the electrons by linear response in r²SCAN, without spin–orbit coupling, and then the isotropic Eliashberg equations, with an assumed μ* of 0.13, the conventional value (arXiv:cond-mat/9604124), which we take at the phonons' root mean square energy", "program": "dft", "known_error": "In our tests on 39 superconductors it gave 0.3 to 5.5 times the measured transition temperature, and typically 1.3 times, on 20 its λ was typically 1.5 times the value inferred from experiment, and a few metals that hardly superconduct, or don't, got transitions of up to 12 K."}, "notes": ["The mesh of phonons stands for a supercell 12 Å wide. The electrons' smearing of 0.4 eV, with which the phonons were calculated, can hide a weak charge-density wave. For the sums over the Fermi surface, the phonons and their coupling were interpolated onto a much denser mesh.", "Our own script gets the gap at 0 K, which is Δ and not 2Δ, from the isotropic transition by Mitrović's fit, the coherence length from that gap, and the penetration depth from λ and the plasma energy, as means over directions for a crystal without defects."], "values": {"electron_phonon_coupling_lambda": 0.58, "lambda_by_the_element_that_moves": {"Zr": 0.24, "Rh": 0.22, "Si": 0.12}, "three_lowest_branches_share_of_lambda_percent": 20, "most_strongly_coupled_share_of_the_zone_that_gives_half_of_lambda_percent": 45, "superconducting_temperature_K": 2.7, "superconducting_temperature_at_other_mu_star_K": {"0.10": 4.1, "0.16": 1.7}, "superconducting_temperature_anisotropic_K": 2.9, "superconducting_temperature_by_mcmillans_formula_K": 3.0, "superconducting_temperature_by_allen_and_dynes_formula_K": 3.1, "superconducting_gap_meV": 0.42, "gap_spread_percent": 39, "london_penetration_depth_nm": 81, "coherence_length_nm": 100, "sommerfeld_coefficient_with_phonon_enhancement_mJ_per_K2_per_mol_of_formula_units": 6.5, "states_of_both_spins_at_fermi_level_per_eV_per_atom": 0.58, "plasma_energy_eV": 3.1, "root_mean_square_fermi_speed_1e6_m_per_s": 0.31, "coupling_weighted_logarithmic_mean_phonon_energy_meV": 19, "coupling_weighted_root_mean_square_phonon_energy_meV": 23, "lambda_times_mean_square_phonon_energy_meV2": 300, "phonon_energy_below_which_half_of_lambda_lies_meV": 18, "highest_phonon_energy_meV": 49}, "measured": ["Measured: superconducting temperature 10.5 K (Co2P type)."], "structure": {"cell": {"a": 6.576, "b": 3.929, "c": 7.43}, "sites": [["Zr", "4c", 0.0176, 0.25, 0.1867], ["Rh", "4c", 0.1471, 0.25, 0.5669], ["Si", "4c", 0.2762, 0.25, 0.8859]], "relaxed_in": "r²SCAN", "starting_structure": "a calculated one from the Open Quantum Materials Database"}, "ground_state": {"method": "r²SCAN", "program": "dft", "energy_above_hull_meV_per_atom": 0, "magnetic_order": "none"}, "notes_on_the_results": {"notes": ["The anisotropic transition temperature is from equations that let the gap vary over the Fermi surface, and follow the density of states away from the Fermi level. At a quarter of that temperature, the middle 90% of the states at the Fermi level have gaps of 0.35 to 0.52 meV, a spread of 39% of their mean.", "With an eighth of the points on the mesh for the Fermi surface, λ comes out within 1%, and the transition within 0.1 K. The full mesh's density of states is within 3% of the converged one. The phonons' own mesh wasn't refined. At q = (0, 0, 0.5), q = (0, 0.5, 0), q = (0, 0.5, 0.5), q = (0.5, 0, 0.5), q = (0.5, 0.5, 0) and q = (0.5, 0.5, 0.5) in the reciprocal axes of the cell that is given, where a distortion would double the primitive cell, the phonons are merely interpolated, so an instability there could be missed."]}, "run_times": {"this_property": ["r²SCAN single point, 2 runs (12 atoms): 13 s (54 k-points) and 40 s (450 k-points) on 4 vCPUs (Intel Xeon).", "r²SCAN relaxation (12 atoms, 224 k-points, 2 steps): 9 s on 16 vCPUs (Intel Xeon).", "r²SCAN DFPT electron–phonon coupling with its ground state, Boltzmann resistivity and Eliashberg equations (12 atoms, 324 k-points, 12-point q-mesh, 6,144-point fine k- and q-mesh): 31 min on 60 vCPUs (Intel Xeon).", "Together these used 31 vCPU-hours."]}}